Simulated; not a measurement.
{"reaction": "[ReO₃(OH)(H₂O)] + H₄SiO₄ ⇌ [ReO₃(H₃SiO₄)(H₂O)₂]", "what": "Exchange of hydroxide, oxide or water for H₄SiO₄, to give Re(VII) with 1 × silicate, at a net charge of 0", "ligand": {"name": "silicate", "as_a_neutral_molecule": "H₄SiO₄", "SMILES_without_its_movable_protons,_and_with_its_donors_numbered": "[O-:1][Si]([O-:2])([O-:3])[O-:4]"}, "about": "An equilibrium in water at 25 °C and infinite dilution, of the sort that decides what wet etches, cleans and polishes dissolve and keep in solution. A complex here has one central atom, and is given in its lowest form found, with whatever number of bound waters that has. Ions and ligands are crossed to fill series, so many of these species would really precipitate, polymerise or react further, or form too slowly to be seen, and none of that is considered.", "series": ["Exchange of hydroxide, oxide or water for H₄SiO₄, to give M(VII) with 1 × silicate, at a net charge of 0", "Exchange of hydroxide, oxide or water for L, with a charge of 0, to give Re(VII) with 1 × L, at a net charge of 0", "Exchange of hydroxide, oxide or water for H₄SiO₄, to give Re(VII) with n × silicate, at a net charge of 0", "Exchange of hydroxide, oxide or water for H₄SiO₄, to give Re(VII) with 1 × silicate, at a net charge of q"], "method": {"solvent": "There are two models of the water, both inside a continuum. The fuller one gives each solute 12 explicit outer waters, beyond any that are bound to its centre. The other has no outer waters. The continuum has no hydrogen bonds, and hydrates small or highly charged ions too weakly, so without outer waters a reaction that neutralises charge is often too favourable by many powers of ten.", "structures": "The learned potential OrbMol-v2, with a cheap continuum and corrections from DFT, searched the number of bound waters, the donors, the protons' places, the shape and the conformation. The lowest forms were then relaxed in B3LYP-D4 by PySCF, in C-PCM water with SMD's radii, with def2-SVP on H to F, def2-TZVP on heavier atoms (less the main groups' f functions), and diffuse functions on N, chalcogens and halogens. They were ranked by their free energy in ωB97M-V, the main method, less 8 kJ/mol for each bound water, which is our estimate of its gain from outer waters. The lowest was given outer waters, as were any close second and any likely form with one or two more bound waters, which may last only among outer ones. The lowest of those was then taken, by that method and the potential's vibrations, or by DFT's own where those were in doubt. It's used in every method. The model with no outer waters uses the form from which that cluster was begun, which needn't be its own lowest. Except under its clusters, a species is described below as it is with no outer waters.", "outer_waters": "The learned potential searched about 250 arrangements of the outer waters on that form, and B3LYP-D4 relaxed the whole of the likeliest cluster in which the solute keeps its protons and ligands. Its vibrations are from one-sided differences of DFT's forces, less the potential's estimate of their anharmonic error. A solute X has the chemical potential of X(H₂O)₁₂, less that of (H₂O)₁₂ at a twelfth of the liquid's concentration. One minimum so stands for the liquid's many arrangements. Bound waters may come off as it relaxes, which leaves more than 12 outer ones, and those further ones are subtracted at water's own chemical potential. The solute's conformation isn't searched again among the waters, so it may keep an inner hydrogen bond that they would really open. A free ligand, or an ion with only water's ligands, usually has the mean of two or three independent searches. Any CCSD(T) value with outer waters is ωB97M-V's, plus what CCSD(T) changes in the reaction without them, in which each proton is for this counted as H₃O⁺ less H₂O. There is none if a species has another form among the waters.", "free_energies": "All methods share the terms for nuclear motion: a rigid rotor with B3LYP-D4's unscaled harmonic vibrations, from differences of its forces, with Grimme's free-rotor entropy for modes under about 100 cm⁻¹. Small imaginary wavenumbers, which waters' nearly free turns often give, count as real. The terms include the spin's multiplicity and the symmetry number, which for a complex and its clusters is that of its donors on the nearest ideal polyhedron, halved if it's chiral and its ligand isn't. A linear complex has the whole molecule's, if that is larger. Other forms, conformers and orbital degeneracy aren't counted. Solutes are at 1 mol/L, and water is the pure liquid.", "stand_ins": "So it searched again, with a closed-shell element standing in for the centre, for the outer waters of [ReO₃(OH)(H₂O)], and for the outer waters of [ReO₃(H₃SiO₄)(H₂O)₂]. DFT relaxed both results with the real element, and the second was taken if it was clearly lower or a new form.", "energies": "Final energies are single points by PySCF, in the def2-TZVPD basis with density fitting, in SMD's continuum of water at 25 °C, with SMD18's radii for Br and I and at least 2 Å for each metal. Elements past Kr have def2's scalar-relativistic core potentials, and there is no other relativity, no spin–orbit coupling and no counterpoise correction. The second continuum is C-PCM, with 1.2 times the van der Waals radii (1.32 Å for H, and at least 2.4 Å for metals) and no surface tensions. The values in a vacuum are on the same structures. There most ions with two or more negative charges don't bind their last electrons, which only the basis holds in. CCSD(T) is a composite estimate of its basis limit in a vacuum, with ωB97M-V's solvation energy added: Hartree–Fock in quadruple zeta, MP2's correlation extrapolated from triple and quadruple zeta (both by PySCF), and Psi4's DLPNO-CCSD(T) less its local MP2 in triple zeta, with its normal cut-offs, but for a tight one on pairs and looser ones on triples. The bases are jun-cc-pV(n+d)Z for H, B to F and Al to Cl, cc-pwCVnZ for the d block, and aug-cc-pwCVnZ less its highest diffuse shell for the heavier p block, with core potentials from Cu on. The d block's outer cores and the heavier p block's d shells are correlated, and other cores are frozen. On 14 small reactions of ours, the local approximation was 0.014 eV (0.6% of their mean size) from canonical CCSD(T) on average, and at most 0.04 eV (3%), and bound every complex a little too weakly. The local approximation can err more for a metal's oxo ions than for other species. On seven such reactions it was within 0.04 eV of canonical CCSD(T) for four, and off by 1.0, 2.2 and 2.3 powers of ten for the rest, the last being for HMnO₄'s pKa with no outer waters, which it puts at −2.0 against the canonical −4.3 (about 50% off).", "water": "With outer waters, a water molecule's chemical potential is the step from (H₂O)₁₂ to (H₂O)₁₃, by the means of about 16 searches of each. Without them, it's that of one molecule in the continuum, at 55.34 mol/L.", "properties": "Charges, spins and Wiberg's bond orders are of ωB97M-V's orbitals in SMD, in intrinsic atomic orbitals that are built on the free atoms' Hartree–Fock orbitals. The frontier levels are that calculation's too, where the lowest empty one is often a diffuse state, and the dipole is about the centre of mass.", "tests": "Of 464 species that were searched again with twice the starts, 13 came out over 14 kJ/mol lower with outer waters, which is 2.5 powers of ten in a constant, and 13 as much higher. The largest fall was 25 kJ/mol. Of 925 searches of outer waters on ions that had several, 1 ended over 25 kJ/mol above their middle one, or the lower of two. Such a stray is left out, but wouldn't be noticed in a complex with a ligand, which nearly always has only one. In 189 reactions with no outer waters, ωB97M-V/def2-QZVPPD was 2.9 kJ/mol from the main method on average (4.2% of their free energies' mean size). In 189 reactions with no outer waters, ωB97M-V by Psi4 was 0.9 kJ/mol from the main method on average (1.3% of their free energies' mean size).", "runs": "The runs below include those on rival forms, whose warnings needn't apply to the forms that are used."}, "results": [{"model": "with 12 outer waters", "equation": "[ReO₃(OH)(H₂O)] + H₄SiO₄ ⇌ [ReO₃(H₃SiO₄)(H₂O)₂]", "known_error": "We found too few measured constants of this sort to check it. As a rough guide, this is the check of our binding constants. Against 553 binding constants that were measured, or follow from measured constants, ωB97M-V's values with 12 outer waters were 2.5 powers of ten off on average (50% of their mean size), with a mean error of +1.8.", "scatter": "Independent searches of one solute's outer waters scatter by about 6 kJ/mol, which here is a standard deviation of about 1.4 in the value.", "log₁₀ K of exchange": {"ωB97M-V": -0.8, "PBE0-D3(BJ)": -2.5, "r²SCAN-D4": -1.8, "CCSD(T)": -0.2}, "agreement": "The 4 methods agree in sign, and span 2.3. They share the structures and the model of the water, whose errors aren't in that spread."}, {"model": "with no outer waters", "equation": "[ReO₃(OH)(H₂O)] + H₄SiO₄ ⇌ [ReO₃(H₃SiO₄)(H₂O)₂]", "known_error": "We found too few measured constants of this sort to check it. As a rough guide, this is the check of our binding constants. Against 553 binding constants that were measured, or follow from measured constants, ωB97M-V's values with no outer waters were 9.3 powers of ten off on average (185% of their mean size), with a mean error of +9.3.", "log₁₀ K of exchange": {"ωB97M-V": -3.5, "PBE0-D3(BJ)": -3.2, "r²SCAN-D4": -2.2, "LC-ωPBE-D3(BJ)": -2.9, "CCSD(T)": -2.9}, "agreement": "The 5 methods agree in sign, and span 1.3, or 37% of ωB97M-V's value. They share the structures and the model of the water, whose errors aren't in that spread.", "in_another_continuum": {"ωB97M-V in C-PCM": -1.5}}], "free_energy's_parts_kJ_per_mol": {"ωB97M-V energy in a vacuum": -19.4, "ωB97M-V SMD solvation": -16.3, "B3LYP-D4 nuclear motion, with spin and symmetry": 55.7, "total with no outer waters": 20.0, "ωB97M-V change to the model with outer waters": -15.2, "total with 12 outer waters": 4.8}, "species": [{"species": "[ReO₃(OH)(H₂O)]", "spin": "singlet", "coordination_number": 5, "shape": "distorted trigonal bipyramidal", "opposite_each_other": ["H₂O and O"], "bonds_to_the_centre": [{"donor": "O", "B3LYP-D4_lengths_Å": [1.709, 1.717, 1.718], "ωB97M-V_bond_orders": [1.6, 1.51, 1.51]}, {"donor": "OH", "B3LYP-D4_lengths_Å": [1.892], "ωB97M-V_bond_orders": [0.75]}, {"donor": "H₂O", "B3LYP-D4_lengths_Å": [2.414], "ωB97M-V_bond_orders": [0.16]}], "ωB97M-V_charges_e": {"Re": 2.25, "O, on average": -0.67, "OH": -0.37, "H₂O": 0.12}, "most_positive_proton": {"on": "O", "ωB97M-V_charge_e": 0.437, "B3LYP-D4_bond_length_Å": 0.975}, "ωB97M-V_levels_eV": {"highest filled": -11.343, "lowest empty": -0.526}, "ωB97M-V_dipole_D": 5.49, "ωB97M-V_SMD_solvation_energy_kJ_per_mol": -92.4, "CCSD_T1_diagnostic": 0.0234, "B3LYP-D4_zero_point_energy_kJ_per_mol": 125.7, "symmetry_number": 1, "searched": {"relaxations by the learned potential": 264, "constitutions ranked by DFT": 8, "forms that DFT began to relax": 6}, "other_forms": [{"form": "[ReO₃(OH)]", "spin": "singlet", "shape": "tetrahedral", "donors": {"O": 3, "OH": 1}, "free_energy_above_it_with_no_outer_waters_kJ_per_mol": {"ωB97M-V": -11.8, "PBE0-D3(BJ)": -14.0, "r²SCAN-D4": -6.9, "LC-ωPBE-D3(BJ)": -14.7}}], "its_clusters_with_outer_waters": [{"hydrogen_bonds_given_to_the_outer_waters": 3, "hydrogen_bonds_taken_from_them": 2, "ωB97M-V_charge_on_them_e": 0.22, "B3LYP-D4_bonds_to_the_centre_Å": {"O": [1.72, 1.72, 1.723], "OH": [1.855], "H₂O": [2.38]}, "ωB97M-V_chemical_potential_less_that_with_no_outer_waters_kJ_per_mol": 5.4}, {"hydrogen_bonds_given_to_the_outer_waters": 3, "hydrogen_bonds_taken_from_them": 4, "ωB97M-V_charge_on_them_e": 0.15, "B3LYP-D4_bonds_to_the_centre_Å": {"O": [1.713, 1.728, 1.729], "OH": [1.846], "H₂O": [2.384]}, "ωB97M-V_chemical_potential_less_that_with_no_outer_waters_kJ_per_mol": 5.3}]}, {"species": "H₄SiO₄", "spin": "singlet", "the_ligands'_movable_protons_are_on": {"O": 4}, "most_positive_proton": {"on": "O", "ωB97M-V_charge_e": 0.428, "B3LYP-D4_bond_length_Å": 0.969}, "ωB97M-V_most_negative_donor's_charge_e": -0.92, "ωB97M-V_levels_eV": {"highest filled": -11.719, "lowest empty": 0.585}, "ωB97M-V_dipole_D": 0.04, "ωB97M-V_SMD_solvation_energy_kJ_per_mol": -61.8, "CCSD_T1_diagnostic": 0.011, "B3LYP-D4_zero_point_energy_kJ_per_mol": 146.7, "symmetry_number": 2, "searched": {"relaxations by the learned potential": 176, "constitutions ranked by DFT": 1, "forms that DFT began to relax": 5}, "its_clusters_with_outer_waters": [{"hydrogen_bonds_given_to_the_outer_waters": 4, "hydrogen_bonds_taken_from_them": 5, "ωB97M-V_charge_on_them_e": 0.13, "ωB97M-V_chemical_potential_less_that_with_no_outer_waters_kJ_per_mol": 3.9}, {"hydrogen_bonds_given_to_the_outer_waters": 4, "hydrogen_bonds_taken_from_them": 5, "ωB97M-V_charge_on_them_e": 0.13, "ωB97M-V_chemical_potential_less_that_with_no_outer_waters_kJ_per_mol": 3.7}, {"hydrogen_bonds_given_to_the_outer_waters": 4, "hydrogen_bonds_taken_from_them": 5, "ωB97M-V_charge_on_them_e": 0.12, "ωB97M-V_chemical_potential_less_that_with_no_outer_waters_kJ_per_mol": 6.5}]}, {"species": "[ReO₃(H₃SiO₄)(H₂O)₂]", "spin": "singlet", "coordination_number": 6, "shape": "distorted octahedral", "opposite_each_other": ["H₂O and O", "H₂O and O"], "bonds_to_the_centre": [{"donor": "O of H₃SiO₄", "B3LYP-D4_lengths_Å": [1.957], "ωB97M-V_bond_orders": [0.55]}, {"donor": "O", "B3LYP-D4_lengths_Å": [1.715, 1.716, 1.729], "ωB97M-V_bond_orders": [1.56, 1.56, 1.48]}, {"donor": "H₂O", "B3LYP-D4_lengths_Å": [2.317, 2.322], "ωB97M-V_bond_orders": [0.21, 0.2]}], "ωB97M-V_charges_e": {"Re": 2.21, "H₃SiO₄": -0.47, "O, on average": -0.66, "H₂O, on average": 0.12}, "the_ligands'_movable_protons_are_on": {"O": 3}, "most_positive_proton": {"on": "O", "ωB97M-V_charge_e": 0.438, "B3LYP-D4_bond_length_Å": 0.972}, "ωB97M-V_levels_eV": {"highest filled": -11.028, "lowest empty": -0.411}, "ωB97M-V_dipole_D": 13.52, "ωB97M-V_SMD_solvation_energy_kJ_per_mol": -170.5, "CCSD_T1_diagnostic": 0.0199, "B3LYP-D4_zero_point_energy_kJ_per_mol": 282.1, "symmetry_number": 1, "searched": {"relaxations by the learned potential": 220, "constitutions ranked by DFT": 10, "forms that DFT began to relax": 9}, "other_forms": [{"form": "[ReO₃(H₃SiO₄)]", "spin": "singlet", "shape": "tetrahedral", "donors": {"O of H₃SiO₄": 1, "O": 3}, "the_ligands'_movable_protons_are_on": {"O": 3}, "free_energy_above_it_with_no_outer_waters_kJ_per_mol": {"ωB97M-V": -26.2, "PBE0-D3(BJ)": -28.3, "r²SCAN-D4": -12.9, "LC-ωPBE-D3(BJ)": -29.6}}], "B3LYP-D4_harmonic_wavenumbers_cm⁻¹": "31 40 104 113 139 146 157 191 192 209 226 237 257 276 283 306 328 335 352 362 368 376 388 413 454 478 614 653 774 774 831 849 873 898 920 920 954 956 1030 1572 1600 3400 3741 3791 3807 3812 3815 3820", "B3LYP-D4_atoms_Å": "Re 0.000 0.000 0.000; O -1.068 -1.578 -0.446; Si -2.421 -2.291 -0.958; O -3.570 -2.422 0.193; O -2.897 -1.342 -2.220; O -2.188 -3.846 -1.389; O 1.083 -0.824 1.046; O 0.939 1.348 -0.539; O -1.137 0.712 1.069; O 1.118 -0.971 -1.788; O -1.308 0.770 -1.750; H -3.750 -1.475 -2.660; H -1.537 -4.051 -2.076; H -3.886 -1.620 0.637; H 0.630 -1.672 -2.253; H 1.408 -0.343 -2.471; H -1.950 0.119 -2.127; H -0.788 1.117 -2.493", "forms_compared_with_outer_waters": {"about": "Each is from its own search, and as DFT left it. Their free energies are by ωB97M-V and the learned potential's vibrations, and are unsure by about 10 kJ/mol. ", "forms": [{"form": "[ReO₃(H₃SiO₄)(H₂O)₂]", "spin": "singlet", "shape": "octahedral", "donors": {"O of H₃SiO₄": 1, "O": 3, "H₂O": 2}, "the_ligands'_movable_protons_are_on": {"O": 3}, "free_energy_kJ_per_mol": 0}, {"form": "[ReO₃(H₃SiO₄)(H₂O)]", "spin": "singlet", "shape": "trigonal bipyramidal", "donors": {"O of H₃SiO₄": 1, "O": 3, "H₂O": 1}, "the_ligands'_movable_protons_are_on": {"O": 3}, "free_energy_kJ_per_mol": 6}]}, "its_clusters_with_outer_waters": [{"hydrogen_bonds_given_to_the_outer_waters": 6, "hydrogen_bonds_taken_from_them": 5, "ωB97M-V_charge_on_them_e": 0.31, "B3LYP-D4_bonds_to_the_centre_Å": {"O of H₃SiO₄": [1.958], "O": [1.719, 1.719, 1.738], "H₂O": [2.241, 2.277]}, "ωB97M-V_chemical_potential_less_that_with_no_outer_waters_kJ_per_mol": -5.2}], "the_first_cluster's_B3LYP-D4_atoms_Å": "Re 0.000 0.000 0.000; O -1.122 -1.598 0.149; Si -2.166 -2.685 -0.432; O -3.529 -2.741 0.452; O -2.491 -2.217 -1.989; O -1.582 -4.213 -0.417; O 1.161 -0.543 1.146; O 0.894 1.192 -0.895; O -1.051 0.984 0.939; O 0.932 -1.345 -1.531; O -1.461 0.249 -1.729; H -2.286 -2.841 -2.741; H -0.767 -4.324 -0.966; H -3.877 -1.888 0.851; H 0.650 -2.279 -1.726; H 1.220 -0.966 -2.404; H -1.804 -0.611 -2.075; H -1.211 0.821 -2.514; O -1.939 -4.050 -3.837; H -2.544 -4.723 -3.429; H -2.232 -3.930 -4.753; O 1.831 -0.520 -3.927; H 1.195 -0.676 -4.642; H 1.916 0.462 -3.851; O 3.951 -2.273 -3.733; H 3.230 -1.613 -3.865; H 4.421 -2.309 -4.580; O 0.371 -3.881 -2.229; H -0.223 -3.976 -3.001; H 1.263 -4.227 -2.498; O -5.490 -3.890 -1.271; H -5.557 -3.099 -1.843; H -4.928 -3.568 -0.535; O -4.141 0.894 -0.936; H -3.187 0.811 -1.146; H -4.565 0.232 -1.525; O -4.354 -0.428 1.423; H -5.285 -0.431 1.693; H -4.319 0.128 0.599; O -5.042 -1.293 -2.504; H -4.116 -1.620 -2.423; H -5.171 -1.118 -3.448; O 2.845 -4.659 -2.982; H 3.377 -4.999 -2.247; H 3.285 -3.812 -3.251; O -3.475 -5.626 -2.218; H -4.253 -5.068 -1.977; H -2.835 -5.435 -1.506; O 1.749 2.115 -3.307; H 2.385 2.844 -3.344; H 1.581 1.925 -2.355; O -0.943 1.824 -3.797; H -1.088 1.372 -4.642; H 0.018 2.039 -3.779"}], "run_times": ["a search by a learned potential (OrbMol-v2, with a cheap continuum), with single points by B3LYP-D4 in C-PCM water in PySCF, 3 runs (3 to 12 atoms): 18 to 115 s each on 8 vCPUs (AMD EPYC).", "relaxation of the likeliest forms by B3LYP-D4 in C-PCM water, in PySCF, 3 runs (3 to 9 atoms): 17 to 202 s each on 4 vCPUs (AMD EPYC).", "a search by a learned potential (OrbMol-v2, with a cheap continuum), with single points and forces by B3LYP-D4 in C-PCM water in PySCF (12 atoms): 92 s on 8 vCPUs (Intel Xeon).", "vibrations by B3LYP-D4 in C-PCM water, in PySCF, 4 runs (3 to 9 atoms): 5 to 172 s each on 4 vCPUs (AMD EPYC, Intel Xeon).", "def2-TZVPD single points in PySCF, in four functionals in SMD water, and in ωB97M-V also in C-PCM and a vacuum, 13 runs (3 to 18 atoms): 11 to 935 s each on 4 vCPUs (AMD EPYC, Intel Xeon).", "a search of outer waters by a learned potential (OrbMol-v2, with a cheap continuum), 9 runs (42 to 54 atoms): 361 to 1,047 s each on 32 vCPUs (AMD EPYC, Intel Xeon).", "relaxation with outer waters by B3LYP-D4 in C-PCM water, in PySCF, 15 runs (42 to 54 atoms): 342 to 1,289 s each on 16 vCPUs (AMD EPYC, Intel Xeon).", "a search of outer waters by a learned potential (OrbMol-v2, with a cheap continuum), with a closed-shell stand-in for the centre, 6 runs (42 to 54 atoms): 410 to 1,340 s each on 32 vCPUs (AMD EPYC, Intel Xeon).", "def2-TZVPD single points in PySCF, in three functionals in SMD water, 6 runs (45 to 48 atoms): 561 to 1,584 s each on 16 vCPUs (AMD EPYC, Intel Xeon).", "vibrations with outer waters by B3LYP-D4 in C-PCM water, in PySCF, 8 runs (45 to 54 atoms): 1,294 to 2,561 s each on 32 vCPUs (AMD EPYC, Intel Xeon).", "a search by a learned potential (OrbMol-v2, with a cheap continuum), with single points and forces by B3LYP-D4 in C-PCM water in PySCF (18 atoms): 207 s on 16 vCPUs (AMD EPYC).", "relaxation of the likeliest forms by B3LYP-D4 in C-PCM water, in PySCF (18 atoms): 1,228 s on 8 vCPUs (Intel Xeon).", "vibrations by B3LYP-D4 in C-PCM water, in PySCF, 2 runs (12 to 18 atoms): 150 to 380 s each on 16 vCPUs (AMD EPYC).", "def2-TZVPD single points in PySCF, in three functionals in SMD water (54 atoms): 885 s on 32 vCPUs (AMD EPYC)."]}